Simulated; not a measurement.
{"formula": "TiFePtZn", "space_group": "F-43m", "property": "magnetic ground state among collinear orders", "method": {"name": "r²SCAN", "program": "dft", "known_error": "On metals of V to Ni other than oxides and halides in our tests, it told rightly whether a magnet has a net moment or is an antiferromagnet in 82 of 96, made strong magnets' net moments 14% too large on average, and gave moments to 13 of 22 that have no magnetic order. Its competing phases and elements may have used any of our builds. Put on one zero, their energies agreed within 0.13 meV per atom in nine of ten, but about one magnetic run in fifty ended in another state."}, "notes": ["The moments are spins alone, and a site's is that within a sphere whose radius is about 0.4 of its atom's shortest bond.", "The values with spin–orbit coupling rest on a further run, with no atom moved and the spins started along c. All the others leave it out.", "r²SCAN puts the magnetic metals Cr, Fe and Co too low in energy beside many of their compounds, so one that has been made can seem unstable, most of all where that element is among its competing phases.", "Plain r²SCAN's moments in the antiferromagnetic metals that we tested were about right where the measured ones are large, but 1 to 2 μB too high where those are about 2 μB or less. Plain r²SCAN also gives moments, small or large, to many metals that have no magnetic order."], "caution": "Some of these results are doubtful; see the notes after them.", "structure": {"cell": {"a": 6.083}, "sites": [["Ti", "4a", 0, 0, 0], ["Fe", "4c", 0.25, 0.25, 0.25], ["Pt", "4d", 0.75, 0.75, 0.75], ["Zn", "4b", 0.5, 0.5, 0.5]], "relaxed_in": "r²SCAN", "starting_structure": "a calculated one from the Open Quantum Materials Database"}, "values": {"magnetic_order": "antiferromagnetic", "kind_of_order_is_decided_in_this_method": true, "net_moment_μB_per_formula_unit": 0.0, "site_moments_μB": {"Ti": [0.17, -0.17], "Fe": [2.67, -2.67], "Pt": [0.09, -0.09]}, "with_spin_orbit": {"sizes_of_spin_moments_μB": {"Ti": 0.16, "Fe": 2.67}}, "without_it_on_the_same_k_points": {"sizes_of_spin_moments_μB": {"Ti": 0.17, "Fe": 2.67}}, "list_of_orders": [{"order": "the ground state's order (spins opposed in 2/3 of the Fe–Fe pairs at 4.30 Å and none at 6.07 Å)", "energy_meV_per_magnetic_atom": -79}, {"order": "spins opposed in 2/3 of the Fe–Fe pairs at 4.30 Å and 1/3 at 6.07 Å", "energy_meV_per_magnetic_atom": -54}, {"order": "parallel spins on Fe with Ti opposed", "energy_meV_per_magnetic_atom": 0}, {"order": "spins opposed in half of the Fe–Fe pairs at 4.30 Å and all at 6.07 Å (2.0 μB on Fe)", "energy_meV_per_magnetic_atom": 7.7}]}, "ground_state": {"method": "r²SCAN", "program": "dft", "energy_above_hull_meV_per_atom": 92}, "notes_on_the_results": {"notes": ["By their coarse meshes of k-points, the list's energies can be several meV off.", "Spins are opposed in 2/3 of the Fe–Fe pairs at 4.30 Å and in none at 6.08 Å. The spins form alternating (100) layers, 3.0 Å apart.", "This is the lowest state found from nine collinear starts. The list's distances and energies, per Fe, are from rougher runs with fewer k-points, on the structure relaxed from parallel spins. With the two compared states relaxed and with the full k-points, this state lies 98 meV per Fe below the state whose large Fe spins are parallel. The list leaves out the state without moments, which lies at +198.", "In its magnetic order, a distortion strains the crystal by up to 1.6% and shifts atoms by up to 0.03 Å, which is averaged out in the structure that is given.", "The search for the ground state has two passes, and its times and messages cover both. That descent is used where it ends clearly lower. The competing phases had no such descent, so a magnetic one may have a lower state too, which would raise the crystal against it. Other runs, those with parallel spins too, may have ended in higher fillings of the orbitals with no warning, so the differences between the magnetic orders can be off either way.", "The filling of the orbitals can lower the symmetry, and so split sites and k-points that would be equivalent. The space group, polarity and names of k-points here are those of the structure with any slight distortion averaged out. To within 0.01 Å, the relaxed atoms themselves have the space group Imm2."]}}